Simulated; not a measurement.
{"formula": "La3In5S12", "space_group": "Ia-3d", "property": "refractive index and optical absorption", "method": {"name": "r²SCAN+rVV10 by independent particles, moved to HSE06's gap, without excitons, local fields, phonons or spin–orbit coupling", "program": "dft", "known_error": "In our tests on 54 crystals with direct gaps over 1.2 eV, it missed the refractive index measured below the gap by 3% on average, while Abbe numbers were about a quarter too high, and absorption near the edge was often only half the measured."}, "notes": ["r²SCAN+rVV10 misplaces the f levels of La, so the transitions from or to them are unreliable.", "The onsets share the error of HSE06's gap. In our tests on 150 semiconductors to which it gave 1 to 4 eV, HSE06 missed the measured gap by 0.3 eV on average, and was up to about 1 eV too narrow in ionic ones.", "The remaining notes are on the crystal's structure and ground state.", "The gap in r²SCAN+rVV10 is typically 20 to 30% too narrow, by our tests."], "caution": "Some of these results are doubtful; see the notes after them.", "values": {"refractive_index_at_long_wavelengths": 2.48, "electronic_permittivity": 6.13, "refractive_index_at_589_nm": 2.65, "abbe_number": null, "onset_of_direct_absorption_at_1_per_μm_eV": 2.64, "onset_above_band_gap_eV": 0.13, "onset_of_direct_absorption_at_10_per_μm_eV": 3.36, "direct_absorption_at_589_nm_per_μm": 0, "efficiency_of_an_ideal_solar_cell_0.5_μm_thick_by_direct_absorption_percent": 9.0}, "structure": {"cell": {"a": 15.866}, "sites": [["La", "24c", 0.125, 0, 0.25], ["In", "16a", 0, 0, 0], ["In", "24d", 0.375, 0, 0.25], ["S", "96h", 0.0252, 0.0621, 0.6501]], "relaxed_in": "r²SCAN+rVV10", "starting_structure": "a calculated one from the Alexandria database"}, "ground_state": {"method": "r²SCAN+rVV10", "program": "dft", "energy_above_hull_meV_per_atom": 6, "magnetic_order": "none"}, "notes_on_the_results": {"notes": ["Every transition is moved up by 0.52 eV, which makes the least direct gap 2.51 eV, as in HSE06. That is also its band gap.", "The transition across r²SCAN+rVV10's least direct gap, at Γ, is forbidden or nearly so: its Kane energy 2|p|²/m is under 0.01 eV. The first transition at that point whose mean Kane energy is 1 eV or more lies 0.06 eV higher.", "Up to 10 eV, the mean ε₂, smoothed by 0.1 eV, has a peak of 9.5 at 6.2 eV.", "The index rises by 0.1820 from 656 to 486 nm, for an Abbe number of 9.0, which doesn't count, since the crystal absorbs at or near those wavelengths.", "Sunlight (AM1.5G) offers 6.0 mA/cm² above the band gap of 2.51 eV, of which a film 500 nm thick on a mirror, with no reflection at its front, absorbs 4.4. With only the radiative loss of a perfect absorber with that gap, a film's efficiency would be 9.0%.", "The remaining notes are on the crystal's structure and ground state.", "Learned potentials relaxed some other structures of this formula and put them higher, and DFT didn't calculate them, so one may still be lower."]}, "run_times": {"this_property": ["HSE06 single point (80 atoms, 2×2×2 k-mesh): 2.2 min on 32 vCPUs (Intel Xeon).", "r²SCAN+rVV10 single point with independent-particle optics (80 atoms, 2×2×2 k-mesh, 844 bands, k·p interpolation between the k-points): 97 s on 16 vCPUs (AMD EPYC).", "r²SCAN+rVV10 single point with independent-particle optics (80 atoms, 2×2×2 k-mesh, 1 k-point for the optics, 280 empty bands): 2.6 min on 16 vCPUs (Intel Xeon).", "Together these used 2.3 vCPU-hours."]}}